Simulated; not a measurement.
{"formula": "Co2Pd", "space_group": "I4/mmm", "property": "plasma frequency and Fermi velocity", "method": {"name": "r²SCAN", "program": "The DFT code and BoltzTraP2 26.3.1", "known_error": "In our tests on 28 metals, its plasma frequencies missed the measured ones by 13% in the median and were mostly too high, most of all in the magnets Fe and FeSn, at 1.7 and 2.6 times the measured."}, "notes": ["BoltzTraP2 interpolated the bands from 456 irreducible k-points. The sums over the Fermi surface are at 300 K, without spin–orbit coupling. The plasma frequency is Drude's, unscreened. All electrons are taken to have one mean free path λ, which isn't calculated. Correlations that make electrons heavier are left out.", "These are the figures of the magnetic order that is given, and can change much with that order.", "The remaining notes are on the crystal's structure and ground state.", "r²SCAN puts the magnetic metals Cr, Fe and Co too low in energy beside many of their compounds, so one that has been made can seem unstable, most of all where that element is among its competing phases.", "r²SCAN can give a metal moments that are too large, or that the real one lacks, and can choose the wrong order."], "caution": "The crystal's structure or ground state is in some doubt; see the notes after the results.", "values": {"plasma_frequency_eV": 6.9, "rms_fermi_velocity_1e5_m_per_s": 5.31, "resistivity_times_mean_free_path_1e-16_ohm_m2": 6.8, "lowest_plasma_frequency_eV": 6.6, "highest_plasma_frequency_eV": 7.05, "resistivity_times_mean_free_path_along_best_axis_1e-16_ohm_m2": 6.15, "resistivity_times_mean_free_path_along_worst_axis_1e-16_ohm_m2": 8.64, "spin_polarisation_of_current_percent": 36}, "structure": {"cell": {"a": 2.617, "c": 10.802}, "sites": [["Co", "4e", 0, 0, 0.324], ["Pd", "2a", 0, 0, 0]], "relaxed_in": "r²SCAN", "starting_structure": "a calculated one from the Alexandria database"}, "ground_state": {"method": "r²SCAN", "program": "dft", "energy_above_hull_meV_per_atom": 64, "magnetic_order": "ferromagnetic"}, "notes_on_the_results": {"notes": ["The plasma frequency is 7.05 eV in the ab plane and 6.60 along c, with a root mean square of 6.90.", "The resistivity times λ is 6.15 × 10⁻¹⁶ Ω m² in the ab plane and 8.64 along c, with a harmonic mean of 6.80.", "The mean plasma frequency is 5.70 eV for the majority spin and 3.89 eV for the minority spin, which add in squares. In these sums the two spins have 0.14 and 0.65 states per eV and atom, with root-mean-square velocities of 10.4 and 3.31 × 10⁵ m/s. With one relaxation time, the current's spin polarisation is 36%, in favour of the majority spin.", "The remaining notes are on the crystal's structure and ground state.", "Learned potentials relaxed some other structures of this formula and put them higher, and DFT didn't calculate them, so one may still be lower."]}, "run_times": {"this_property": ["r²SCAN single point with band energies, 2 runs (3 atoms, 6,561 k-points, spin-polarised): 26 s (bands at 180 k-points) and 31 s (bands at 320 k-points) on 4 vCPUs (AMD EPYC).", "r²SCAN single point with band energies (3 atoms, 6,561 k-points, bands at 456 k-points, spin-polarised): 11 s on 16 vCPUs (AMD EPYC).", "BoltzTraP2, band interpolation and Boltzmann transport, 2 runs (3 atoms, 11 bands): 21 s (456 irreducible k-points) and 24 s (180 irreducible k-points) on 4 vCPUs (Intel Xeon).", "Together these used 9.7 vCPU-minutes."]}}